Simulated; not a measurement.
{"formula": "Sc5InSi2", "space_group": "I4/mcm", "property": "orbital make-up of the electronic states", "method": {"name": "r²SCAN, with Löwdin's projections of the states", "program": "our DFT code", "known_error": "In our tests on 61 crystals, our DFT code and VASP agreed within 0.05 eV on a centre and 1 point on a share nine times in ten, but another choice of orbitals often changes a share by 10 to 60% of itself, and typically moves a centre by 0.1 eV, or by 0.3 for an early metal's d and 0.7 for a metal's p."}, "notes": ["Our DFT code projects the states on free atoms' orbitals, made orthogonal by Löwdin's method, and our own script averages over energy, so counts and shares are approximate.", "A shell's centre is the mean energy of the middle 80% of its filled states, over all its element's atoms, and its marks are the means around their 10% and 90% points. Its count includes its share of the bonds, so a formally empty shell has one too.", "Energies are from the Fermi level, and states are counted down to −17 eV. A shell may have gaps between its marks, so its centre is a mean and needn't be a level. Weight in a distant band can pull a mark far out, and the centre too.", "Densities of states are of both spins, and are converged to about 5%, except beside narrow peaks and in dips. Those at the Fermi level are averaged over about 0.1 eV, so beside a steep edge they take in its tail.", "The rest of the states lies in shells that aren't named, such as most elements' outer s, or in no orbital, as between the atoms. Most metals' empty p shells aren't projected on, so their neighbours' counts and shares take in part of that weight.", "The d shell of Sc is wide enough to take in part of the neighbours' states, so its weight in the filled states and at the Fermi level can be too high.", "These states are calculated without spin–orbit coupling, which would split In 5p."], "caution": "The crystal's structure or ground state is in some doubt; see the notes after the results.", "values": {"filled_shells": {"Sc 3d": {"electrons_per_atom": 1.8, "centre_eV": -1.68, "lower_mark_eV": -5.1, "upper_mark_eV": -0.3}, "In 5s": {"electrons_per_atom": 1.3, "centre_eV": -6.03, "lower_mark_eV": -6.7, "upper_mark_eV": -4.0}, "In 5p": {"electrons_per_atom": 3.1, "centre_eV": -1.81, "lower_mark_eV": -3.8, "upper_mark_eV": -0.9}, "Si 3p": {"electrons_per_atom": 3.3, "centre_eV": -2.8, "lower_mark_eV": -4.9, "upper_mark_eV": -1.2}}, "states_at_the_fermi_level_per_eV_per_atom": 0.68, "mean_states_per_eV_per_atom_in_ranges_from_the_fermi_level": {"−1.5 to 0 eV": 0.65, "−0.3 to 0 eV": 0.45, "0 to 0.3 eV": 1.47, "0 to 1.5 eV": 0.91}, "shares_at_the_fermi_level_percent": {"Sc 3d": 84, "Si 3p": 4, "In 5p": 2, "the rest": 10}, "states_at_the_fermi_level_per_eV_per_atom_of_its_element": {"Sc 3d": 0.91, "In 5s": 0.008, "In 5p": 0.099, "Si 3p": 0.1}}, "structure": {"cell": {"a": 7.207, "c": 12.987}, "sites": [["Sc", "4c", 0, 0, 0], ["Sc", "16l", 0.1648, 0.6648, 0.1387], ["In", "4a", 0, 0, 0.25], ["Si", "8h", 0.3684, 0.8684, 0]], "relaxed_in": "r²SCAN", "starting_structure": "a calculated one from the Alexandria database"}, "ground_state": {"method": "r²SCAN", "program": "our DFT code", "energy_above_hull_meV_per_atom": 22, "magnetic_order": "ferromagnetic", "kind_of_order_is_decided_in_this_method": false}, "notes_on_the_results": {"notes": ["Within 1.5 eV of the Fermi level the density of states, per eV and atom and averaged over about 0.1 eV, is highest (1.73) at +0.25 eV. It stays above half of that from +0.03 to +0.68 eV. Within 1.5 eV of the Fermi level it is lowest (0.39) at +1.20 eV.", "The remaining notes are on the crystal's structure and ground state.", "The magnetic order is undecided, since the lowest states are too close to rank with confidence. DFT often gives a metal weak moments that the real one lacks, so this one's may not be real."]}, "run_times": {"this_property": ["Our DFT code, r²SCAN single point with density of states (16 atoms, 6×6×6 k-mesh, 11×11×11 k-mesh for the density of states, spin-polarised): 72 s on 16 vCPUs (AMD EPYC)."]}}